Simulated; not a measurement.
{"formula": "CeAu2Si2", "space_group": "I4/mmm", "property": "magnetic moments under pressure", "method": {"name": "r²SCAN, from cells of slightly less and more volume with the shape and atoms relaxed, at 0 K", "program": "dft", "known_error": "In our tests of r²SCAN on three strongly magnetic metals, the net moment's fall with pressure was within 12% of the measured one in two of them, but three times too small in YFe₂, and in 29 crystals whose d ln m/d ln V was 1 or more, another meta-GGA found no magnetic order in half, and typically differed by a factor of two in the rest."}, "notes": ["The values leave out spin–orbit coupling.", "The remaining notes are on the crystal's structure and ground state.", "A real form can lie above another if it is made at high pressure or temperature. DFT can also misrank two forms, as r²SCAN puts rutile above anatase, and hcp Co above bcc.", "r²SCAN leaves the 4f electron of trivalent Ce at the Fermi level, which can make an insulator a metal. A partly filled 4f shell has several states in r²SCAN, and a calculation can end in one that is up to 0.1 eV per atom above the lowest.", "r²SCAN can give a metal moments that are too large, or that the real one lacks, and can choose the wrong order."], "caution": "Some of these results are doubtful; see the notes after them.", "values": {"log_moment_slope_with_log_volume": null, "hydrostatic_bulk_modulus_GPa": null}, "structure": {"cell": {"a": 4.334, "c": 10.183}, "sites": [["Ce", "2a", 0, 0, 0], ["Au", "4d", 0, 0.5, 0.25], ["Si", "4e", 0, 0, 0.3855]], "relaxed_in": "r²SCAN", "starting_structure": "a measured one from the Crystallography Open Database"}, "ground_state": {"method": "r²SCAN", "program": "dft", "energy_above_hull_meV_per_atom": 15, "magnetic_order": "antiferromagnetic", "kind_of_order_is_decided_in_this_method": false}, "notes_on_the_results": {"notes": ["Under pressure the cell's shape doesn't follow smoothly, so the numbers that follow may be far off, and don't count as results. With 2% less and more volume (steps of 0.02 in ln V), and the shape and atoms relaxed, in the same magnetic order, the pressure changes by +2.39 and −2.17 GPa, which is a bulk modulus of 114 GPa. Each 1% of volume changes a by 0.40% and c by 0.21%. The integral of the spin density's size, which is 0.21 μB per atom, changes by −1.83% when squeezed and by +1.76% when stretched, so d ln m/d ln V is 0.90.", "Its elastic constants didn't settle whether the structure is mechanically stable, and these results are for it with its symmetry kept.", "The remaining notes are on the crystal's structure and ground state.", "The crystal lies 15 meV per atom above another structure of this formula, one from the Materials Project in space group I4/mmm, which starts out like this one and relaxes to a lower minimum.", "In its magnetic order, a distortion strains the crystal by up to 0.4%, which is averaged out in the structure that is given."]}, "run_times": {"this_property": ["r²SCAN relaxation in a fixed cell, 8 runs (10 atoms, 480 k-points, spin-polarised): from 2.1 min to 3.3 min (both of those: 3 steps) on 16 vCPUs (AMD EPYC), summing to 21 min."]}}